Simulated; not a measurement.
{"formula": "C12H12CdN12", "space_group": "P-1", "property": "one free layer's structure and bands, and the energy to peel it off the crystal", "method": {"name": "r²SCAN+rVV10, with HSE06 for the gap that is marked so", "program": "dft", "known_error": "In our tests its exfoliation energies lay within the wide scatter of measurements for three crystals and 35% under the one measurement for a fourth, the gaps of 11 monolayers were on average a fifth narrower than tunnelling spectra give on a substrate (which itself narrows them), and the ionisation energies of three dichalcogenides were within 0.15 eV of the usual values on a substrate, so that with the narrow gaps their affinities came out 0.4 to 0.6 eV too large, while wide-gap BN's ionisation energy was 1.5 eV too small. Those tests were all without HSE06."}, "notes": ["Energies are for each Å² that the layer has in the crystal.", "Here k is in the reciprocal vectors of the layer's cell.", "The layer's values leave out spin–orbit coupling.", "The shortest contact between the crystal's layers is N–H.", "The layer was relaxed with about 14 Å of vacuum between its images, keeping its symmetry, and wasn't tested for distortions or unstable vibrations.", "The space group and the ground state are the bulk crystal's, as are the sizes of the errors in the later notes, though their warnings about the method hold for the layer too.", "The remaining notes are on the crystal's structure and ground state.", "The gap in r²SCAN+rVV10 is typically 20 to 30% too narrow, by our tests."], "caution": "Some of these results are doubtful; see the notes after them.", "values": {"exfoliation_energy_meV_per_Å2": null, "layer_band_gap_eV": null, "layer_spacing_in_the_crystal_Å": 4.36, "shortest_contact_between_layers_Å": 2.35}, "structure": {"free_layer": {"layer_group_in_its_standard_setting": "p-1", "cell": {"a": 7.512, "b": 11.326, "gamma": 78.33}, "columns": ["element", "x", "y", "height_Å"], "atoms": [["Cd", 0.0, 0.0, 0.0], ["C", 0.3711, 0.9313, -1.772], ["C", 0.6481, 0.9864, -1.722], ["C", 0.9728, 0.7259, -0.99], ["C", 0.1841, 0.237, -0.762], ["C", 0.3147, 0.425, -0.762], ["C", 0.5513, 0.5466, -0.271], ["C", 0.4487, 0.4534, 0.271], ["C", 0.6853, 0.575, 0.762], ["C", 0.8159, 0.763, 0.762], ["C", 0.0272, 0.2741, 0.99], ["C", 0.3519, 0.0136, 1.722], ["C", 0.6289, 0.0687, 1.772], ["N", 0.5441, 0.911, -1.958], ["N", 0.2136, 0.9397, -1.665], ["N", 0.7564, 0.0461, -1.54], ["N", 0.8939, 0.6324, -0.874], ["N", 0.2064, 0.3421, -0.251], ["N", 0.0701, 0.1916, -0.001], ["N", 0.9299, 0.8084, 0.001], ["N", 0.7936, 0.6579, 0.251], ["N", 0.1061, 0.3676, 0.874], ["N", 0.2436, 0.9538, 1.54], ["N", 0.7864, 0.0602, 1.665], ["N", 0.4559, 0.089, 1.958], ["H", 0.0621, 0.7368, -1.806], ["H", 0.2497, 0.1971, -1.66], ["H", 0.3852, 0.3826, -1.647], ["H", 0.6263, 0.513, -1.175], ["H", 0.2207, 0.507, -1.07], ["H", 0.456, 0.6297, -0.539], ["H", 0.544, 0.3703, 0.539], ["H", 0.7793, 0.493, 1.07], ["H", 0.3737, 0.487, 1.175], ["H", 0.6148, 0.6174, 1.647], ["H", 0.7503, 0.8029, 1.66], ["H", 0.9379, 0.2632, 1.806]], "relaxed_in": "r²SCAN+rVV10"}, "bulk_crystal": {"cell": {"a": 6.346, "b": 7.591, "c": 9.673, "alpha": 104.85, "beta": 96.82, "gamma": 112.52}, "sites": [["Cd", "1a", 0, 0, 0], ["C", "2i", 0.0894, 0.9549, 0.6599], ["C", "2i", 0.2603, 0.7325, 0.141], ["C", "2i", 0.2631, 0.8249, 0.7725], ["C", "2i", 0.3451, 0.4634, 0.1319], ["C", "2i", 0.4006, 0.5253, 0.5219], ["C", "2i", 0.4911, 0.7524, 0.5893], ["N", "2i", 0.1165, 0.9112, 0.7866], ["N", "2i", 0.1872, 0.836, 0.1018], ["N", "2i", 0.2082, 0.8986, 0.5689], ["N", "2i", 0.3521, 0.3076, 0.0841], ["N", "2i", 0.3186, 0.8164, 0.643], ["N", "2i", 0.3483, 0.6341, 0.2], ["H", "2i", 0.0172, 0.9699, 0.3645], ["H", "2i", 0.2549, 0.4684, 0.4252], ["H", "2i", 0.3357, 0.7742, 0.8527], ["H", "2i", 0.3327, 0.4517, 0.6012], ["H", "2i", 0.3612, 0.1899, 0.3159], ["H", "2i", 0.4522, 0.172, 0.4903]], "relaxed_in": "r²SCAN+rVV10", "starting_structure": "a measured one from the Crystallography Open Database"}}, "ground_state": {"method": "r²SCAN+rVV10", "program": "dft", "energy_above_hull_meV_per_atom": 231, "magnetic_order": "none"}, "notes_on_the_results": {"notes": ["The state of the free layer is in doubt, since its cell was still changing at our limit on its steps. So the relaxed layer's figures are unreliable, and none is given as a value. Its structure is given as its runs left it.", "The layer changes its shape when it's freed, with atoms moving by up to 0.9 Å.", "The layer's gap comes out indirect, with its valence top at k = (0.5, 0.5) and its conduction bottom at k = (0.5, 0), but by under 0.1 eV, too little for the method to settle.", "In HSE06, by the DFT code, at the same positions and without spin–orbit coupling, the layer's gap is 5.33 eV, direct or nearly so. The crystal's gap in HSE06 is 5.71 eV."]}, "run_times": {"this_property": ["r²SCAN+rVV10 single point, 12 runs (37 atoms): from 8 s (42 k-points) to 13 s (6 k-points, cell with vacuum) on 16 vCPUs (AMD EPYC), summing to 2.1 min.", "r²SCAN+rVV10 relaxation in a fixed cell, 14 runs (37 atoms): from 32 s (6 k-points, cell with vacuum, 11 steps) to 1.8 min (6 k-points, cell with vacuum, 14 steps) on 16 vCPUs, summing to 11 min.", "r²SCAN+rVV10 single point with band energies, 2 runs (37 atoms, 6 k-points, cell with vacuum): 29 s (bands at 45 k-points) and 35 s (bands at 29 k-points) on 16 vCPUs (AMD EPYC).", "HSE06 single point with band energies (37 atoms, 4 k-points, bands at 2 k-points, cell with vacuum): 30 s on 32 vCPUs (AMD EPYC).", "HSE06 single point with band energies (37 atoms, 18 k-points, bands at 3 k-points): 38 s on 16 vCPUs (AMD EPYC).", "Together these used 4.3 vCPU-hours."]}}